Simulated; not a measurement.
{"formula": "Hf5Ge3", "space_group": "P6_3/mcm", "property": "dilute substitutional solute", "of": {"solute": "P"}, "method": {"name": "r²SCAN supercell, relaxed in a fixed cell and corrected for its strain", "program": "dft", "known_error": "In pure non-magnetic metals, plain r²SCAN missed 22 measured heats of solution by 0.13 eV on average and up to 0.5, 32 changes of volume by 0.6 Å³ and up to 3.8, with transition metals' the worst, and 18 bindings with a vacancy by 0.07 eV and up to 0.2, and all three heats at saturation were 0.3 to 0.7 eV too high; no compound was checked."}, "notes": ["One atom of P took the place of one of Ge or Hf in a supercell of 48 atoms that repeats every 9.7 Å, and the atoms were relaxed in the fixed cell. Each of three unlike sites was calculated.", "An element's sites are numbered in the order in which the structure lists them.", "The values leave out spin–orbit coupling."], "values": {"replaces": "Ge", "heat_of_solution_from_its_element_eV": -1.95, "chemical_potential_of_the_replaced_atom_for_that_heat_from_its_element_eV": -1.13, "heat_of_solution_at_saturation_eV": 0.43, "change_of_volume_Å3_per_solute_atom": -4.3}, "structure": {"cell": {"a": 7.96, "c": 5.53}, "sites": [["Hf", "4d", "1/3", "2/3", 0], ["Hf", "6g", 0.2525, 0, 0.25], ["Ge", "6g", 0.6109, 0, 0.25]], "relaxed_in": "r²SCAN", "starting_structure": "a calculated one from the Materials Project"}, "ground_state": {"method": "r²SCAN", "program": "dft", "energy_above_hull_meV_per_atom": 8, "magnetic_order": "none"}, "notes_on_the_results": {"notes": ["Its heat of solution on Ge is −1.95 eV, counted from black P (space group Cmce; measured enthalpies usually start from red P or else from white P, which lies higher), so dissolving it gives off heat. That is for the growth of the host that favours the solute most, with a chemical potential, counted from the element at 0 K, of −1.13 eV for Ge, in equilibrium with solid Hf₃Ge₂ from the Materials Project and solid Hf₂Ge from the Materials Project. The heat would be −0.42 eV on Hf2 and 1.19 eV on Hf1, in the growth that favours each. At saturation the heat on Ge is 0.43 eV, with chemical potentials, counted from the elements at 0 K, of −2.38 eV for P and −1.13 eV for Ge, in equilibrium with solid Hf₃Ge₂ from the Materials Project and solid Hf₃P₂ from the Materials Project. The higher the heat at saturation, the less dissolves.", "With the P on Ge, relaxing moves the nearest atoms: 9 Hf by 0.04 Å inwards on average. The P ends 0.03 Å off the site, and as nearest neighbours has 9 Hf at 2.67 to 2.91 Å. By the cell's stress and the host's bulk modulus, each atom of P would shrink the crystal by 4.3 Å³, or 23% of a mean atom's volume. This state has no moments, and no run started with one on the solute.", "On Hf2 the P would change the volume by +7.0 Å³, ends 2.32 Å off the site, and has 4 Hf at 2.50 Å. On Hf1 it would change the volume by −1.7 Å³, ends 0.67 Å off the site, and has 4 Ge at 2.56 to 2.90 Å and 4 Hf at 2.58 to 2.75 Å.", "No site between the atoms was calculated. Each cell was relaxed again after the P had been pushed 0.3 Å off its place, so that no symmetry could hold it. That lowered the cell's energy by 0.15 eV for the lone P on Hf1, and the results above are for that form. A lower form may still have been missed. Zero-point motion and the entropy of vibrations are left out."]}, "run_times": {"this_property": ["Choice of a supercell: 2 s on 16 vCPUs (AMD EPYC).", "r²SCAN single point (16 atoms, 588 k-points): 23 s on 16 vCPUs (AMD EPYC).", "r²SCAN single point, 6 runs: from 24 s (16 atoms, 588 k-points) to 7.0 min (48 atoms, 196 k-points) on 16 vCPUs (AMD EPYC), summing to 18 min.", "r²SCAN relaxation in a fixed cell, 10 runs (48 atoms, 3×3×3 k-mesh): from 45 s (4 steps) to 4.4 min (18 steps) on 16 vCPUs (AMD EPYC), summing to 18 min.", "Together these used 9.8 vCPU-hours.", "Its runs, timed or not, include those on the perfect crystal, but not any shared ones behind its elements' energies and its competing phases."]}}